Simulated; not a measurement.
{"formula": "Zr3Ni4Bi2Sb2", "space_group": "I-42m", "property": "large polarons", "method": {"name": "r²SCAN, by Fröhlich's model and Feynman's solution of it, from the band masses, the Born charges and the vibrations at Γ", "program": "dft", "known_error": "In our tests on six simple semiconductors and halides, the electrons' coupling lay within 20% of the value that follows from measurements in five (listed by Devreese, arXiv:cond-mat/0004497) and was half of it in CuCl (whose measured phonon we took from memory), and holes, edges of d or f bands and compounds of Pb, Bi or Po weren't tested."}, "notes": ["Spin–orbit coupling is left out. Where an edge is made of the levels of Bi or Sb, other than s levels, it can change that carrier's mass severalfold, and the other values change with the mass.", "Masses are in electron masses, at the polar phonons' energy from each band edge, and α is the Fröhlich coupling. The model leaves out short-range forces, which can trap a carrier whatever its α.", "Here k is in the reciprocal vectors of the cell that is given."], "caution": "Some of these results are doubtful; see the notes after them.", "structure": {"cell": {"a": 6.155, "c": 12.026}, "sites": [["Zr", "2a", 0, 0, 0], ["Zr", "4d", 0, 0.5, 0.25], ["Ni", "8i", 0.2365, 0.2365, 0.1256], ["Bi", "4e", 0, 0, 0.2686], ["Sb", "4c", 0, 0.5, 0]], "relaxed_in": "r²SCAN", "starting_structure": "a calculated one from the Open Quantum Materials Database"}, "values": {"electron_frohlich_coupling": 0.209, "electron_polaron_binding_meV": 6.0, "electron_polaron_mass_m_e": 0.91, "hole_frohlich_coupling": 0.236, "hole_polaron_binding_meV": 6.8, "hole_polaron_mass_m_e": 1.2, "mean_longitudinal_polar_phonon_meV": 29}, "ground_state": {"method": "r²SCAN", "program": "dft", "energy_above_hull_meV_per_atom": 20, "magnetic_order": "none"}, "notes_on_the_results": {"notes": ["ε∞ is 19.17 and ε₀ is 23.3, and 1/ε∞ − 1/ε₀, as a mean over directions, is 0.00924. The longitudinal polar modes that screen most lie between 25 and 31 meV.", "Electrons, at a point near k = (0.07, 0, 1): the conductivity mass is 0.87, and α uses ⟨√m⟩² = 1.1, over 2 bands. Summed over the polar modes, α is 0.21, and with a mean phonon of 29 meV the length √(ħ/2mω) is 11.2 Å. The polaron is bound by 6.0 meV, and its mass is 0.91. With the band's anisotropy, the coupling adds to the polaron's mass, to first order, as α = 0.26 would in a round band. By direction and band, the masses run from about 0.45 to 3.8 or more, so one mass stands for them only roughly.", "Holes, at Γ: the conductivity mass is 1.2, and α uses ⟨√m⟩² = 1.4. Summed over the polar modes, α is 0.24, and with a mean phonon of 29 meV the length √(ħ/2mω) is 9.9 Å. The polaron is bound by 6.8 meV, and its mass is 1.2. By direction and band, the masses run from about 0.57 to 2.8 or more, so one mass stands for them only roughly. Another valley at the zone-boundary point k = (0.5, 0.5, 0), 0.08 eV further from the gap, is left out.", "Each band within 0.12 eV of an edge is calculated out to 0.4 Å⁻¹ from it, and interpolated smoothly between the calculated directions. The conductivity mass is from the carriers' mean squared speed in those bands, by Boltzmann's weights. Their kT is set to two fifths of the phonons' energy, so that a parabolic band's current would be carried at that energy.", "For the coupling and the range of masses, a band is taken as a parabola in each direction, which understates α and the polaron's mass where it flattens further out. Where it doesn't reach the phonons' energy, the parabola is fitted where it comes nearest to that, and is rough. In the coupling, a split-off band counts by its Boltzmann factor at 300 K, or is left out if it's over 0.04 eV away and flat in some direction. A polaron's mass is the conductivity mass times the factor that Feynman's whole solution gives for the ellipsoid that best fits its band.", "With so narrow a calculated gap, ε∞ and a light band's mass can be far off, and the polarons' values with them.", "The remaining notes are on the crystal's structure and ground state.", "The crystal lies 20 meV per atom above another structure of this formula, one from OQMD in space group I-42m too but with its atoms arranged differently.", "Without spin–orbit coupling, a narrow gap in r²SCAN of a compound of Sb, Te, Hg or Tl can be too wide as well as too narrow."]}, "run_times": {"this_property": ["r²SCAN DFPT Γ-point phonons, permittivity and Born charges with their ground state (11 atoms, 5×5×5 k-mesh, further k-points of its own for the field's response): 87 s on 16 vCPUs (Intel Xeon).", "r²SCAN single point with band energies (11 atoms, 5×5×5 k-mesh, bands at 98 k-points): 22 s on 16 vCPUs (Intel Xeon).", "r²SCAN single point with band energies, 4 runs (11 atoms, 5×5×5 k-mesh): from 19 s (bands at 4 k-points) to 46 s (bands at 49 k-points) on 4 vCPUs (Intel Xeon), summing to 1.8 min.", "r²SCAN single point with band energies (11 atoms, 5×5×5 k-mesh, bands at 169 k-points): 57 s on 4 vCPUs (Intel Xeon).", "Together these used 40 vCPU-minutes."]}}